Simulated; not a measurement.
{"formula": "Rb2NaAcBr6", "space_group": "P2_1/c", "property": "relaxed structure and formation energy", "method": {"name": "r²SCAN+rVV10", "program": "dft", "known_error": "On compounds with a large volume per atom in our tests, it missed measured formation enthalpies by 0.06 eV per atom and volumes by 1.7% on average."}, "notes": ["A learned potential took the relaxation's first steps, and DFT finished it. No distortion of lower symmetry was looked for, except any that an order of spins or orbitals brings, so the crystal may be unstable against one.", "The values with spin–orbit coupling rest on a further run, with no atom moved. All the others leave it out.", "The hull is built from a list of measured and predicted phases of these elements, in the same method. Most of those were relaxed by a learned potential and then loosely by DFT, which in a few left the potential's cell as it was.", "A label such as Br1 counts that element's sites, in the structure's order.", "The formation energy is relative to bcc Rb, bcc Na, fcc Ac and solid Br₂.", "Actinium has no stable isotope, so this crystal is radioactive.", "The gap of a halide in r²SCAN+rVV10 is typically 25 to 35% too narrow, by our tests.", "With spin–orbit coupling a gap in r²SCAN+rVV10 is usually too narrow, so it needn't be nearer the real one than the gap without."], "values": {"formation_energy_eV_per_atom": -2.086, "energy_above_hull_meV_per_atom": 55, "cohesive_energy_eV_per_atom": 3.64, "band_gap_eV": 5.24, "gap_is_direct": true, "least_direct_gap_eV": 5.24, "density_g_per_cm3": 4.09, "volume_Å3_per_atom": 36.57, "magnetic_order": "none", "formation_energy_with_spin_orbit_eV_per_atom": -2.082, "band_gap_with_spin_orbit_eV": 5.09, "least_direct_gap_with_spin_orbit_eV": 5.09, "dimensions_of_bonding": 3, "is_polar": false, "nearest_neighbours_Å": {"Na–Br": 2.9, "Ac–Br": 3.01, "Rb–Br": 3.41}, "neighbours": {"Rb": "8 Br at 3.41 to 3.99 Å [1 more Br at 4.56 Å]", "Na": "6 Br (2 at 2.90, 2 at 2.94 and 2 at 2.96 Å) [NaBr₆ octahedron]", "Ac": "6 Br (2 at 3.01, 2 at 3.02 and 2 at 3.03 Å) [AcBr₆ octahedron]", "Br1": "1 Na at 2.96 Å, 1 Ac at 3.03 Å and 3 Rb (1 at 3.42, 1 at 3.64 and 1 at 3.86 Å)", "Br2": "1 Na at 2.94 Å, 1 Ac at 3.02 Å and 3 Rb (1 at 3.43, 1 at 3.65 and 1 at 3.99 Å)", "Br3": "1 Na at 2.90 Å, 1 Ac at 3.01 Å and 2 Rb at 3.41 and 3.43 Å"}, "lowest_mixture_of_other_formulas": [{"formula": "Rb2AcBr5", "space_group": "Pnma", "share_of_atoms": 0.8, "formation_energy_eV_per_atom": -2.226, "structure_is_by_analogy": true}, {"formula": "NaBr", "space_group": "Fm-3m", "share_of_atoms": 0.2, "formation_energy_eV_per_atom": -1.8, "structure_is_from": "the Materials Project"}], "energy_above_that_mixture_meV_per_atom": 55}, "structure": {"cell": {"a": 7.747, "b": 8.348, "c": 13.562, "beta": 123.51}, "sites": [["Rb", "4e", 0.2168, 0.0826, 0.7479], ["Na", "2a", 0, 0, 0], ["Ac", "2d", 0.5, 0, 0.5], ["Br", "4e", 0.1289, 0.1952, 0.4472], ["Br", "4e", 0.2581, 0.6923, 0.4478], ["Br", "4e", 0.3505, 0.0275, 0.2432]], "relaxed_in": "r²SCAN+rVV10", "before_relaxation": {"source": "a calculated one from the Alexandria database", "space_group": "P2_1/c", "cell": {"a": 8.107, "b": 8.47, "c": 13.927, "beta": 124.11}, "sites": [["Rb", "4e", 0.2202, 0.0696, 0.7451], ["Na", "2a", 0, 0, 0], ["Ac", "2d", 0.5, 0, 0.5], ["Br", "4e", 0.1485, 0.2017, 0.448], ["Br", "4e", 0.2466, 0.7054, 0.4454], ["Br", "4e", 0.3537, 0.0317, 0.247]]}}, "notes_on_the_results": {"notes": ["Through its 6 Br, Na shares corners with 6 Ac. Through its 6 Br, Ac shares corners with 6 Na. That count leaves out Rb.", "Another structure of this formula, one built by analogy with a form of Rb₂NaYBr₆, in space group Fm-3m, lies 56 meV per atom above the crystal.", "No moments survive from a start with parallel spins.", "The band gap is direct, at Γ. The valence bands are as high at a point near k = (0.5, 0.24, 0), to within 0.01 eV. Here k is in the reciprocal axes of the conventional cell."]}, "run_times": {"relaxation_and_ground_state": ["The learned potential PET-MAD, first guess at the structure, which DFT may not use (20 atoms): 11 s on 4 vCPUs (AMD EPYC).", "r²SCAN+rVV10 single point (20 atoms, 18 k-points, spin-polarised): 63 s on 16 vCPUs (Intel Xeon).", "r²SCAN+rVV10 single point (20 atoms, 12 k-points): 67 s on 4 vCPUs (Intel Xeon).", "r²SCAN+rVV10 relaxation, 2 runs (20 atoms): 83 s (60 k-points, 2 steps) and 2.8 min (18 k-points, 10 steps) on 16 vCPUs (Intel Xeon).", "r²SCAN+rVV10 single point with band energies, 3 runs (20 atoms, 18 k-points): from 36 s (bands at 10 k-points) to 59 s (bands at 56 k-points) on 16 vCPUs (Intel Xeon), summing to 2.3 min.", "r²SCAN+rVV10+SOC single point with band energies, 2 runs (20 atoms, 12 k-points): 3.2 min (bands at 12 k-points) and 23 min (with a search for the band edges over many further k-points) on 16 vCPUs (Intel Xeon).", "Together these used 9.0 vCPU-hours."]}}